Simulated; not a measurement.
{"film": "amorphous In–Ga–Zn oxide (In:Ga:Zn = 4:1:1)", "defect": "one added H", "series": "Added H atoms in amorphous In–Ga–Zn oxide (In:Ga:Zn = 4:1:1), from site to site", "method": "Plane-wave PAW DFT in our DFT code, at the one k-point (¼, ¼, ¼) and at the film's own fixed lattice. r²SCAN found the structures, with the middle of a smooth cutoff at 330 eV in the searches and then at 540 eV. HSE06, DD-PBE0 and HISS are single points at those structures, at 510 eV. DD-PBE0 has 1/ε∞ = 0.257 of exact exchange, by the film's calculated ε∞, and HISS is a double range-separated hybrid. An even number of electrons was relaxed without spin, and then tested for a lower magnetic state in r²SCAN, but in the hybrids only at saddles with a narrow gap. \"HSE06, relaxed\" is no single point, but has each structure converged again in HSE06. At each charge DFT relaxed starting structures about the site, and for a full shell that stayed there a learned potential proposed more. The lowest form at the site was taken, which needn't be the lowest in the cell. Where hops were searched, it then settled, step by step, into any lower minimum that it reaches with its electrons kept, either over less than 0.2 eV or, if that minimum is no hop away, by a way no higher than its lowest hop. Values are for the settled form unless they say otherwise. H was searched throughout one sphere, of radius 3.5 Å about an O, so its forms lie at different places. At +1 it's a hydroxyl. At −1 it was searched as H⁻ on metal, and separately as a hydroxyl beside two electrons that metals trap within 4.2 Å of the H, and a level takes the lower of those in each method unless it says otherwise. That second search mostly began by drawing two metals together as the O between them made way. It had no learned potential, hops or settling, so how fast its form arises is unknown, and charge 0 wasn't started from it. A hop moves an O or H by over 1.5 Å to another site, or changes what an H is bonded to. It keeps any trapped electrons at every minimum and saddle on its way, and in r²SCAN has a barrier back of at least 0.15 eV. Its barrier is r²SCAN's highest saddle over the start, with no zero-point energy or correction for images. Where it has several, those within 0.1 eV of that one were tested too, and some lower ones, as where its prefactor is large. Its rate adds the waiting time over any of them that lengthens the wait by a quarter or more in some method. An untested one may still be the slowest. A rate is along that one way, and counts no time in any minimum but the start. A hop's end may fall further. A single hop may be undone, so these aren't the activation energies of diffusion. Climbing-image nudged elastic bands (NEBs) ran towards the likeliest neighbouring minima. A saddle was sought at each hump, and any that converged was relaxed down both sides, until saddles, or NEBs with no hump, joined the two ends, or a few rounds had run. The lowest hops found are given, with each sort of end in turn. Rates are from harmonic transition-state theory with quantum modes and no thermal expansion, times Skodje and Truhlar's tunnelling factor for a parabolic barrier. A prefactor is one saddle's rate divided by exp(−barrier/kT), so it includes the zero-point energy, which the barrier leaves out. Every method's rate has r²SCAN's prefactor, in which any other mode within 15 cm⁻¹ of zero counts as 15. The modes are the whole cell's, at the lower cutoff. Structures and charges are r²SCAN's. In, Ga and Zn count as bonded to O within 2.65, 2.35 and 2.5 Å, and to H within 2.45, 2.2 and 2.25. A bond to O is broken or made if it passes that by 0.15 Å on both sides. Coordinates are in Å from the O, the vacant site, the H or the middle of two H.", "film's_making": "The film is modelled by 7 cubic, periodic and stoichiometric cells of 174 atoms, with no surface and no hydrogen of their own. A learned potential cooled each from a melt, at 10 K/ps from 1,900 to 700 K, at no pressure. 1 more of this film's cells was dropped for beginning to crystallise. r²SCAN relaxed the cells to zero pressure, though a cube keeps a shear stress of about 1 GPa, and aged them: it put a vacancy (neutral, and +2) or a proton at each O, or a hydride beside each metal atom, relaxed, undid that and relaxed again, and kept any form that was over 0.04 eV lower with no O–O or metal–metal bond. A wider search can still find lower ones. A sputtered or ALD film isn't made so, and its structure may differ.", "known_errors": "At 34 sites r²SCAN's search was repeated with twice the effort and another seed. Of their 50 lowest barriers, 37 stayed within 0.05 eV. The rest moved by a median of 24%, and three several-fold, mostly as the defect began in another form. At the full cutoff and with opposite finite differences, 12 hops' r²SCAN prefactors moved by 0.08 of a decade (root mean square; 20%), but the harmonic approximation itself wasn't tested. Converged again in cells eight times as large, in r²SCAN at the lower cutoff, 61 barriers moved by 0.10 eV (root mean square; 12% of their mean), and most where the defect rearranges the film widely. Nine more had saddles whose filled level lay over r²SCAN's conduction edge or within 0.3 eV of it, and at least four of those ionised. Even with their electrons kept at the defect, the nine fell by 25% on average (17% in HSE06 at those structures), and two by over 75%. At the same structures, 31 r²SCAN barriers differed in VASP by 0.05 eV (root mean square; 6%). Against the RPA at the same structures, 36 barriers of defects with H were on average 12% lower in r²SCAN, and 7 to 8% in HSE06 and DD-PBE0, while HISS's scattered by 12%. For 24 of bare vacancies, the root mean square difference was 5% in HSE06 and DD-PBE0, 10% in r²SCAN and 14% in HISS. ", "lab_check": "We found no measurement of single hops in a film, or of H⁻'s, so only H⁺'s long-range diffusion was tested. For H⁺ in crystalline In₂O₃, HSE06's diffusivity at 450 °C was 6 times the measured one, within our bar of 30 times, but its activation energy was 44% (0.21 eV) too high, which misses our bar of 25%. In amorphous InGaZnO₄, HSE06's diffusivity (a geometric mean of eight cells) was off from four measured ones by a factor of 12 (from the logarithms' root mean square), within the bar of 30, being about 12 times too low at 100 °C and 19 times too high at 400. Its activation energy was 54% (0.44 eV) over the slope through those four, which misses the bar of 25%, and the other methods' were 46 to 68% over. The search was widened after the first comparison, in which HSE06 had a factor of 14 and 61%. The four are from one study, by way of a later paper's figure, of films rich in H whose ratio we took to be 1:1:1, and don't lie on one line: deuterium's slope up to 200 °C is 0.89 eV, and H's from 300 °C is 1.29. In crystalline ZnO, where we set no bar as measured slopes disagree, HSE06's diffusivity at 300 °C was about 85 times two measured ones, which traps may lower. Models of films' anneals and transistors' drift that were built on like calculations have missed their tests against measurements.", "cell": {"atoms": "In48 Ga12 Zn12 O102", "side_Å": 13.23, "film's_density_g/cm³": 6.37}, "site": "cell 2, site 136, an O that was chosen at random, apart from its cell's others", "charges": [{"charge": "+1", "start": {"hydrogen_is": "a hydroxyl", "hydrogen": [{"nearest_O_Å": 0.985, "next_O_Å": 1.89, "between_those_O_Å": 2.84, "nearest_O's_metals": "Zn at 2.00 Å (4 O), In at 2.26 Å (5 O), In at 2.43 Å (6 O)", "Bader_charge_e": 0.61}]}, "search": "30 relaxations at neighbouring places, 44 NEBs and 53 saddles", "hops": [{"hop": "the proton moves to another O", "saddles_on_the_way": 3, "H_moves_Å": [1.06], "film's_change": {"furthest_move": "In by 2.22 Å", "move_over_0.5_Å": "1 In, 2 Zn, 8 O and 1 Ga", "bonds_broken": "4 In–O and 2 Ga–O", "bonds_made": "1 In–O, 1 Ga–O and 2 Zn–O"}, "saddle": {"its_unstable_mode_moves_most": "H", "hydrogen": [{"nearest_O_Å": 1.185, "next_O_Å": 1.29, "between_those_O_Å": 2.46, "nearest_O's_metals": "Ga at 1.90 Å (4 O), In at 2.22 Å (6 O), In at 2.32 Å (6 O)", "Bader_charge_e": 0.61}], "imaginary_wavenumber_cm⁻¹": 877}, "end": {"hydrogen_is": "a hydroxyl", "hydrogen": [{"nearest_O_Å": 1.015, "next_O_Å": 1.55, "between_those_O_Å": 2.57, "nearest_O's_metals": "In at 2.11 Å (5 O), In at 2.29 Å (6 O), In at 2.29 Å (6 O)", "Bader_charge_e": 0.61}]}, "end_over_the_start_eV": {"r²SCAN": 0.54, "HSE06": 0.38, "DD-PBE0": 0.37, "HISS": 0.17, "HSE06, relaxed": 0.35}, "barrier's_range_across_methods": {"eV": 0.15, "percent_of_their_mean": 13}, "repeats": [{"method": "Exact exchange with RPA correlation in our DFT code, on r²SCAN's orbitals, with a screening cutoff of 200 eV and at the same k-point and structures. The program warns of so coarse a mesh, but in one InGaZnO₄ cell a 2×2×2 one moved a level and two barriers by under 0.01 eV (about 1% of a barrier)."}], "zero-point_change_eV": -0.09, "rates": {"100 °C": {"prefactor_THz": 600.0, "log10_of_the_rate_per_second": {"r²SCAN": -2.2, "HSE06": -0.7, "DD-PBE0": -0.8, "HISS": -0.2, "HSE06, relaxed": -0.2}, "range_in_decades": 2.0, "H's_rate_over_D's": 3.0}, "250 °C": {"prefactor_THz": 280.0, "log10_of_the_rate_per_second": {"r²SCAN": 2.3, "HSE06": 3.4, "DD-PBE0": 3.3, "HISS": 3.8, "HSE06, relaxed": 3.7}, "range_in_decades": 1.4, "H's_rate_over_D's": 2.3}, "400 °C": {"prefactor_THz": 180.0, "log10_of_the_rate_per_second": {"r²SCAN": 4.9, "HSE06": 5.7, "DD-PBE0": 5.6, "HISS": 6.0, "HSE06, relaxed": 5.9}, "range_in_decades": 1.1, "H's_rate_over_D's": 2.0}}}, {"hop": "the proton moves to another O", "saddles_on_the_way": 2, "H_moves_Å": [1.66], "film's_change": {"furthest_move": "In by 2.05 Å", "move_over_0.5_Å": "1 In, 4 O and 2 Ga", "bonds_broken": "3 In–O and 3 Ga–O", "bonds_made": "3 In–O and 1 Ga–O"}, "saddle": {"its_unstable_mode_moves_most": "H", "hydrogen": [{"nearest_O_Å": 1.211, "next_O_Å": 1.28, "between_those_O_Å": 2.47, "nearest_O's_metals": "Zn at 2.03 Å (5 O), Ga at 2.05 Å (5 O), In at 2.18 Å (6 O)", "Bader_charge_e": 0.6}], "imaginary_wavenumber_cm⁻¹": 1018}, "end": {"hydrogen_is": "a hydroxyl", "hydrogen": [{"nearest_O_Å": 0.991, "next_O_Å": 1.87, "between_those_O_Å": 2.76, "nearest_O's_metals": "Ga at 2.11 Å (5 O), Zn at 2.14 Å (6 O), In at 2.22 Å (6 O)", "Bader_charge_e": 0.6}]}, "end_over_the_start_eV": {"r²SCAN": 1.13, "HSE06": 0.93, "DD-PBE0": 0.92, "HISS": 0.68, "HSE06, relaxed": 0.91}, "barrier_eV": {"r²SCAN": 1.32, "HSE06": 1.17, "DD-PBE0": 1.17, "HISS": 1.02, "HSE06, relaxed": 1.16}, "barrier's_range_across_methods": {"eV": 0.3, "percent_of_their_mean": 26}, "zero-point_change_eV": -0.04, "other_saddles_that_slow_it": [{"over_r²SCAN's_highest_eV": {"r²SCAN": -0.06, "HSE06": -0.03, "DD-PBE0": -0.02, "HISS": 0.09}, "imaginary_wavenumber_cm⁻¹": 877, "zero-point_change_eV": -0.09, "prefactor_THz": {"100 °C": 600.0, "250 °C": 280.0, "400 °C": 180.0}}], "rates": {"100 °C": {"prefactor_THz": 28.0, "log10_of_the_rate_per_second": {"r²SCAN": -4.3, "HSE06": -2.4, "DD-PBE0": -2.4, "HISS": -0.6, "HSE06, relaxed": -2.3}, "range_in_decades": 3.8, "H's_rate_over_D's": 4.9}, "250 °C": {"prefactor_THz": 11.0, "log10_of_the_rate_per_second": {"r²SCAN": 0.4, "HSE06": 1.7, "DD-PBE0": 1.7, "HISS": 3.1, "HSE06, relaxed": 1.8}, "range_in_decades": 2.8, "H's_rate_over_D's": 3.0}, "400 °C": {"prefactor_THz": 7.1, "log10_of_the_rate_per_second": {"r²SCAN": 3.0, "HSE06": 4.0, "DD-PBE0": 4.0, "HISS": 5.2, "HSE06, relaxed": 4.1}, "range_in_decades": 2.2, "H's_rate_over_D's": 2.4}}, "notes": ["Its rates, and H's over D's (in r²SCAN), count the other saddle given too, while the barrier and the prefactor beside them are those of r²SCAN's highest alone. A height over it is from single points at both saddles, as the search left them, with spin tested only at a narrow gap. Relaxed HSE06 takes HSE06's."]}, {"hop": "the proton moves to another O", "saddles_on_the_way": 4, "H_moves_Å": [3.47], "film's_change": {"furthest_move": "In by 1.95 Å", "move_over_0.5_Å": "3 In, 1 Zn, 12 O and 4 Ga", "bonds_broken": "7 In–O, 3 Ga–O and 2 Zn–O", "bonds_made": "9 In–O, 1 Ga–O and 3 Zn–O"}, "saddle": {"its_unstable_mode_moves_most": "H", "hydrogen": [{"nearest_O_Å": 1.221, "next_O_Å": 1.28, "between_those_O_Å": 2.38, "nearest_O's_metals": "Zn at 1.96 Å (4 O), In at 2.09 Å (5 O), In at 2.38 Å (6 O)", "Bader_charge_e": 0.58}], "imaginary_wavenumber_cm⁻¹": 1331}, "end": {"hydrogen_is": "a hydroxyl", "hydrogen": [{"nearest_O_Å": 0.979, "next_O_Å": 1.94, "between_those_O_Å": 2.8, "nearest_O's_metals": "In at 2.13 Å (5 O), In at 2.14 Å (6 O)", "Bader_charge_e": 0.61}]}, "end_over_the_start_eV": {"r²SCAN": 0.1, "HSE06": -0.05, "DD-PBE0": -0.06, "HISS": -0.28, "HSE06, relaxed": -0.06}, "barrier_eV": {"r²SCAN": 2.02, "HSE06": 1.89, "DD-PBE0": 1.89, "HISS": 1.73, "HSE06, relaxed": 1.87}, "barrier's_range_across_methods": {"eV": 0.29, "percent_of_their_mean": 15}, "zero-point_change_eV": -0.02, "rates": {"100 °C": {"prefactor_THz": 220.0, "log10_of_the_rate_per_second": {"r²SCAN": -13.0, "HSE06": -11.3, "DD-PBE0": -11.2, "HISS": -9.1, "HSE06, relaxed": -11.0}, "range_in_decades": 3.9, "H's_rate_over_D's": 8.4}, "250 °C": {"prefactor_THz": 58.0, "log10_of_the_rate_per_second": {"r²SCAN": -5.7, "HSE06": -4.5, "DD-PBE0": -4.5, "HISS": -2.9, "HSE06, relaxed": -4.3}, "range_in_decades": 2.8, "H's_rate_over_D's": 3.6}, "400 °C": {"prefactor_THz": 34.0, "log10_of_the_rate_per_second": {"r²SCAN": -1.6, "HSE06": -0.7, "DD-PBE0": -0.6, "HISS": 0.5, "HSE06, relaxed": -0.5}, "range_in_decades": 2.2, "H's_rate_over_D's": 2.6}}}], "notes": ["The search ended while the defect was still finding lower forms, so few of this one's hops were tried."]}, {"charge": "−1", "start": {"hydrogen_is": "H on metal", "hydrogen": [{"nearest_O_Å": 2.557, "its_metals": "In at 1.85 Å (5 O), In at 1.91 Å (5 O)", "Bader_charge_e": -0.44}]}, "search": "22 relaxations at neighbouring places, 12 NEBs and 18 saddles", "ionising": "It can give electrons to the conduction band, as it becomes a hydroxyl. In r²SCAN the lowest such way found has its top 0.83 eV over the start. That is only an upper bound, and has no rate, since the band lies well over its true edge at this k-point. That way is lower than any hop that was found at this charge, so in r²SCAN it would probably ionise first.", "hops": [{"hop": "H moves among the metals", "saddles_on_the_way": 1, "H_moves_Å": [3.87], "film's_change": {"furthest_move": "O by 1.32 Å", "move_over_0.5_Å": "4 O, 1 Zn and 1 In", "bonds_broken": "1 In–O, 1 Ga–O and 1 Zn–O", "bonds_made": "2 In–O"}, "saddle": {"its_unstable_mode_moves_most": "H", "hydrogen": [{"nearest_O_Å": 2.306, "Bader_charge_e": -0.46}], "atoms_within_3.5_Å_of_the_moving_H_xyz": "H 0.00 0.00 0.00; In -0.05 -0.06 1.92; Ga -1.78 0.56 -0.55; O -1.46 -1.02 -1.47; O 1.82 0.80 1.31; O -1.84 0.92 1.24; O 1.68 0.47 -1.88; In 0.42 -1.09 -2.39; O 1.63 -2.12 -0.75; Zn 1.03 2.52 0.89; O -0.72 -2.03 2.00; O -1.31 1.99 -1.77; In 2.91 -0.47 -0.42; In 0.24 -3.28 0.30; In 0.98 2.42 -2.14", "imaginary_wavenumber_cm⁻¹": 108}, "end": {"hydrogen_is": "H on metal", "hydrogen": [{"nearest_O_Å": 2.32, "its_metals": "Zn at 1.71 Å (4 O), In at 1.87 Å (4 O)", "Bader_charge_e": -0.45}]}, "end_over_the_start_eV": {"r²SCAN": 0.6, "HSE06": 0.64, "DD-PBE0": 0.65, "HISS": 0.76, "HSE06, relaxed": 0.63}, "barrier's_range_across_methods": {"eV": 0.4, "percent_of_their_mean": 23}, "repeats": [{"method": "Exact exchange with RPA correlation in our DFT code, on r²SCAN's orbitals, with a screening cutoff of 200 eV and at the same k-point and structures. The program warns of so coarse a mesh, but in one InGaZnO₄ cell a 2×2×2 one moved a level and two barriers by under 0.01 eV (about 1% of a barrier)."}], "zero-point_change_eV": -0.06, "rates": {"100 °C": {"prefactor_THz": 58.0, "log10_of_the_rate_per_second": {"r²SCAN": -7.1, "HSE06": -8.8, "DD-PBE0": -9.0, "HISS": -12.5, "HSE06, relaxed": -8.6}, "range_in_decades": 5.4, "H's_rate_over_D's": 1.1}, "250 °C": {"prefactor_THz": 46.0, "log10_of_the_rate_per_second": {"r²SCAN": -1.2, "HSE06": -2.4, "DD-PBE0": -2.6, "HISS": -5.1, "HSE06, relaxed": -2.3}, "range_in_decades": 3.8, "H's_rate_over_D's": 1.1}, "400 °C": {"prefactor_THz": 41.0, "log10_of_the_rate_per_second": {"r²SCAN": 2.0, "HSE06": 1.1, "DD-PBE0": 1.0, "HISS": -1.0, "HSE06, relaxed": 1.2}, "range_in_decades": 3.0, "H's_rate_over_D's": 1.1}}}]}], "note_on_the_runs": "A run of rough relaxations has up to four, with the time of all and the steps of the longest.", "run_times": ["rough r²SCAN relaxations of a search, in our DFT code, 10 runs (175 atoms): 166 to 578 s each on 8 vCPUs (AMD EPYC).", "rough r²SCAN bands, with their saddles and descents, in our DFT code, 56 runs (175 atoms): 141 to 2,644 s each on 8 vCPUs (AMD EPYC, Intel Xeon).", "rough r²SCAN relaxations of a search, in our DFT code, 4 runs (175 atoms): 283 to 643 s each on 4 vCPUs (AMD EPYC).", "r²SCAN saddle search and single point, in our DFT code, 5 runs (175 atoms): 241 to 536 s each on 8 vCPUs (AMD EPYC).", "single points in HSE06, DD-PBE0, HISS, with the search for lower states, in our DFT code, 6 runs (175 atoms): 42 to 58 s each on one H100.", "HSE06 saddle search and single point, in our DFT code, 3 runs (175 atoms): 36 to 42 s each on one H100.", "r²SCAN relaxation and single point, in our DFT code, 4 runs (175 atoms): 213 to 501 s each on 8 vCPUs (AMD EPYC, Intel Xeon).", "HSE06 relaxation and single point, in our DFT code, 3 runs (175 atoms): 25 to 28 s each on one H100.", "the whole cell's rough r²SCAN force constants, by finite differences, in our DFT code, 4 runs (175 atoms): 235 to 268 s each on one H100.", "single point with r²SCAN, then the RPA, in our DFT code, 2 runs (175 atoms): 321 to 328 s each on one H100.", "single points in HSE06, DD-PBE0, HISS, with the search for lower states, in our DFT code, 2 runs (175 atoms): 42 to 45 s each on one H200.", "HSE06 saddle search and single point, in our DFT code (175 atoms): 34 s on one H200.", "HSE06 relaxation and single point, in our DFT code (175 atoms): 35 s on one H200.", "the whole cell's rough r²SCAN force constants, by finite differences, in our DFT code, 2 runs (175 atoms): 206 to 244 s each on one H200.", "single point with r²SCAN, then the RPA, in our DFT code, 2 runs (175 atoms): 108 to 111 s each on one H200.", "single points in r²SCAN, HSE06, DD-PBE0, HISS, with the search for lower states, in our DFT code, 2 runs (175 atoms): 42 to 54 s each on one H100."]}